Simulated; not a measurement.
{"formula": "La3Pd4Ag2", "space_group": "C2/m", "property": "relaxed structure and formation energy", "method": {"name": "r²SCAN", "program": "dft", "known_error": "On alloys and other crystals with few anions or none in our tests, it missed measured formation enthalpies by 0.05 eV per atom and volumes by 1.5% on average. Its competing phases and elements may have used any of our builds. Put on one zero, their energies agreed within 0.13 meV per atom in nine of ten, but about one magnetic run in fifty ended in another state."}, "notes": ["A learned potential took the relaxation's first steps, and DFT finished it. No distortion of lower symmetry was looked for, except any that an order of spins or orbitals brings, so the crystal may be unstable against one.", "The hull is built from a list of measured and predicted phases of these elements, in the same method. Most of those were relaxed by a learned potential and then loosely by DFT, which in a few left the potential's cell as it was.", "In our tests the cohesive energies of 22 transition metals missed by 0.4 eV per atom on average, and a compound carries its elements' errors in proportion.", "The states at the Fermi level are averaged over about 0.1 eV.", "A label such as La1 counts that element's sites, in the structure's order.", "The formation energy is relative to double hcp La, fcc Pd (ferromagnetic in r²SCAN, unlike the real metal; the moments lower that metal by about 10 meV per Pd atom) and fcc Ag.", "Our list of phases has no other structure of this formula, so none was compared."], "values": {"formation_energy_eV_per_atom": -0.639, "energy_above_hull_meV_per_atom": 71, "cohesive_energy_eV_per_atom": 4.41, "band_gap_eV": 0.0, "states_at_fermi_level_per_eV_per_atom": 0.51, "unenhanced_sommerfeld_coefficient_mJ_per_K2_per_mol_of_atoms": 1.2, "density_g_per_cm3": 8.58, "volume_Å3_per_atom": 22.74, "magnetic_order": "none", "dimensions_of_bonding": 3, "is_polar": false, "nearest_neighbours_Å": {"Pd–Ag": 2.75, "Pd–Pd": 2.75, "La–Pd": 2.85}, "neighbours": {"La1": "8 Pd (2 at 3.03, 4 at 3.21 and 2 at 3.41 Å) and 6 Ag (2 at 3.53 and 4 at 3.72 Å)", "La2": "6 Pd at 2.85 to 3.29 Å, 4 Ag (1 at 3.25, 2 at 3.37 and 1 at 3.45 Å) and 3 La (1 at 3.40 and 2 at 3.92 Å)", "Pd1": "2 Pd at 2.75 and 3.02 Å, 2 Ag at 2.78 Å and 6 La at 2.97 to 3.41 Å", "Pd2": "3 Ag (1 at 2.75 and 2 at 2.77 Å), 4 La (1 at 2.85, 1 at 3.03 and 2 at 3.21 Å) and 3 Pd (2 at 2.90 and 1 at 3.02 Å)", "Ag": "5 Pd (1 at 2.75, 2 at 2.77 and 2 at 2.78 Å) and 7 La at 3.25 to 3.72 Å"}, "lowest_mixture_of_other_formulas": [{"formula": "LaPdAg", "space_group": "Pnma", "share_of_atoms": 0.667, "formation_energy_eV_per_atom": -0.636, "structure_is_by_analogy": true}, {"formula": "La3Pd5", "space_group": "Fdd2", "share_of_atoms": 0.222, "formation_energy_eV_per_atom": -0.879, "structure_is_by_analogy": true}, {"formula": "LaPd3", "space_group": "Pm-3m", "share_of_atoms": 0.111, "formation_energy_eV_per_atom": -0.82, "structure_is_from": "the Materials Project"}], "energy_above_that_mixture_meV_per_atom": 71}, "structure": {"cell": {"a": 10.017, "b": 4.66, "c": 8.82, "beta": 96.06}, "sites": [["La", "2a", 0, 0, 0], ["La", "4i", 0.3781, 0, 0.6204], ["Pd", "4i", 0.083, 0, 0.6347], ["Pd", "4i", 0.2851, 0, 0.9142], ["Ag", "4i", 0.3115, 0, 0.2281]], "relaxed_in": "r²SCAN", "before_relaxation": {"source": "a calculated one from the Alexandria database", "space_group": "C2/m", "cell": {"a": 10.034, "b": 4.682, "c": 8.904, "beta": 95.73}, "sites": [["La", "2a", 0, 0, 0], ["La", "4i", 0.3778, 0, 0.6198], ["Pd", "4i", 0.0821, 0, 0.6339], ["Pd", "4i", 0.2868, 0, 0.9151], ["Ag", "4i", 0.3101, 0, 0.2296]]}}, "notes_on_the_results": {"notes": ["No lower state came from starting with parallel or opposed spins."]}, "run_times": {"relaxation_and_ground_state": ["The learned potential PET-MAD, first guess at the structure, which DFT may not use (9 atoms): 15 s on 4 vCPUs (AMD EPYC).", "r²SCAN single point, 2 runs (9 atoms): 15 s (160 k-points, light settings) and 27 s (48 k-points, spin-polarised) on 4 vCPUs (Intel Xeon).", "r²SCAN single point, 9 runs: from 5 s (9 atoms, 160 k-points, spin-polarised, light settings) to 24 s (9 atoms, 450 k-points) on 16 vCPUs, summing to 2.1 min.", "r²SCAN relaxation (9 atoms, 243 k-points, 7 steps): 36 s on 16 vCPUs (Intel Xeon).", "r²SCAN single point with band energies (9 atoms, 240 k-points, bands at 324 k-points): 30 s on 16 vCPUs (Intel Xeon).", "Together these used 55 vCPU-minutes."]}}